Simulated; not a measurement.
{"formula": "Y2IrGeSi", "space_group": "C2/m", "property": "Bader charges", "method": {"name": "r²SCAN, with Bader's analysis of the density", "program": "our DFT code", "known_error": "In our tests on over 100 crystals, our DFT code's and VASP's mean charges of an element differed by 0.01 e in the median, and by about 0.3 e at most, in perchlorates, where our DFT code's match a calculation with all the electrons."}, "notes": ["Sites are numbered by element in the order of the structure's list, and are given only where an element's atoms differ by 0.05 e or more.", "A Bader charge is not an oxidation state: in a salt it's usually smaller, and in an alloy it also counts how the atoms share the space.", "Our own script averages the atoms' charges, and gives any maximum of the density on a bond between two like atoms of a non-metal or metalloid to those atoms.", "Electrons between the atoms, as in an electride, count as an atom's unless the density has a maximum there.", "The values leave out spin–orbit coupling."], "caution": "The crystal's structure or ground state is in some doubt; see the notes after the results.", "structure": {"cell": {"a": 10.669, "b": 4.21, "c": 10.16, "beta": 118.86}, "sites": [["Y", "4i", 0.0053, 0, 0.1755], ["Y", "4i", 0.1838, 0, 0.6081], ["Ir", "4i", 0.2677, 0, 0.1173], ["Ge", "4i", 0.4856, 0, 0.6266], ["Si", "4i", 0.3552, 0, 0.9343]], "relaxed_in": "r²SCAN", "starting_structure": "a calculated one from the Open Quantum Materials Database"}, "values": {"mean_charges_e": {"Y": 1.6, "Ir": -1.82, "Ge": -1.5, "Si": 0.11}, "charges_of_unlike_sites_e": {"Y1": 1.65, "Y2": 1.55}, "mean_basin_volumes_Å3": {"Y": 16.0, "Ir": 24.8, "Ge": 27.5, "Si": 15.6}}, "ground_state": {"method": "r²SCAN", "program": "our DFT code", "energy_above_hull_meV_per_atom": 25, "magnetic_order": "ferromagnetic"}, "notes_on_the_results": {"notes": ["The remaining notes are on the crystal's structure and ground state.", "DFT often gives a metal weak moments that the real one lacks, so this one's may not be real."]}, "run_times": {"this_property": ["Our DFT code, r²SCAN single point with Bader charges (10 atoms, 480 k-points, spin-polarised): 73 s on 16 vCPUs (AMD EPYC)."]}}